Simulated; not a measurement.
{"formula": "LiYF4", "space_group": "I4_1/a", "property": "relaxed structure and ground state", "method": {"name": "r²SCAN+D3", "program": "dft", "in_general": "The crystal is relaxed with density functional theory in a plane-wave PAW code, using r²SCAN+D3, with spin. That is r²SCAN, a meta-GGA functional, with the D3(BJ) correction for dispersion forces. DFT starts from a learned potential's guess (PET-MAD or PET-OMat) where that lies near the starting structure, and from the starting structure too where the guess goes far. A few collinear magnetic orders are tried wherever a moment survives, and the relaxation keeps the starting symmetry unless such an order lowers it. All this is at 0 K, for perfectly ordered crystals, without zero-point energy, spin–orbit coupling or a Hubbard U. D3 adds an attraction between pairs of atoms, whose strength goes by their elements and their numbers of neighbours. It is used with Becke–Johnson damping and without its three-body term. D4 has one, but its pair terms differ too, since they depend on charges and have other fitted numbers. In the binding between layers, chains or molecules, that difference outweighed the triples in about half of 38 crystals that we compared. For some elements the pairs' strength can change abruptly with the number of neighbours, which put steps of up to 75 meV per atom in the energies of their measured crystals as we scaled the cells. Such steps turned up with Cr, Mn, Fe, Co, Ni, Ge, Mo, Tc, Ru, Pd, In, Sn, W, Re, Tl and Pb, though seldom with some of them."}, "values": {"volume_Å3_per_atom": 11.77, "density_g_per_cm3": 4.04, "formation_energy_eV_per_atom": -4.084, "band_gap_eV": 8.97, "least_direct_gap_eV": 9.03, "magnetic_order": "none"}, "structure": {"origin_choice": 2, "cell": {"a": 5.136, "c": 10.706}, "sites": [["Li", "4a", 0, 0.25, 0.125], ["Y", "4b", 0, 0.25, 0.625], ["F", "16f", 0.1635, 0.0295, 0.7939]], "relaxed_in": "r²SCAN+D3", "starting_structure": "a measured one from the Crystallography Open Database", "before_relaxation": {"space_group": "I4_1/a", "origin_choice": 2, "cell": {"a": 5.164, "c": 10.741}, "sites": [["Li", "4a", 0, 0.25, 0.125], ["Y", "4b", 0, 0.25, 0.625], ["F", "16f", 0.1645, 0.0317, 0.7937]]}}, "measured": ["Measured at an unlisted temperature: a = 5.164 Å and c = 10.741 Å (Garcia and Ryan, Acta Crystallographica C, 1993; COD 2001129). The relaxed volume is 1.4% smaller. In the measured cell, the relaxed fractional coordinates put every atom within 0.02 Å of its measured place."], "notes_on_the_results": {"notes": ["Relaxed LiYF₄: space group I4_1/a, 12 atoms in the primitive cell, 11.77 Å³ per atom, 4.04 g/cm³", "Neighbours: Li has 4 F at 1.88 Å [LiF₄ tetrahedron, angles 102 to 125°]. Y has 8 F (4 at 2.24 and 4 at 2.29 Å) [YF₈ triangular dodecahedron]. F has 1 Li at 1.88 Å and 2 Y at 2.24 and 2.29 Å. The shortest Li–Y distance is 3.63 Å, Li–Li 3.71 Å and Y–Y 3.71 Å.", "Formation energy: −4.084 eV per atom, from bcc Li (space group Im-3m), hcp Y (space group P6_3/mmc, ferromagnetic in r²SCAN+D3, unlike the real metal; the moments lower it by about 40 meV per atom) and F₂ molecules.", "Magnetism: no moments survive from a start with parallel spins.", "Band gap (r²SCAN+D3): 8.97 eV, indirect, from the zone-boundary point k = (0, 0, 1) to a point near k = (0.41, 0.17, 0). The least direct gap is 9.03 eV, at Γ. Here k is in the reciprocal axes of the conventional cell."]}, "run_times": {"this_calculation": ["r²SCAN+D3 single point, 2 runs (12 atoms): 6 s (256 k-points) and 9 s (75 k-points, spin-polarised) on 4 vCPUs (AMD EPYC).", "r²SCAN+D3 relaxation (12 atoms, 75 k-points, 5 steps): 14 s on 4 vCPUs (AMD EPYC).", "r²SCAN+D3 single point with band energies, 2 runs (12 atoms, 75 k-points): 4 s (bands at 26 k-points) and 8 s (bands at 81 k-points) on 4 vCPUs (AMD EPYC).", "s-dftd3, D3 dispersion energies at several volumes (12 atoms): 1 s on 4 vCPUs (AMD EPYC).", "Together these used 2.8 vCPU-minutes."]}}